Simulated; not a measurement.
{"material": "amorphous SiO₂/largely crystalline HfO₂ with an oxide layer of 50% Nd and 50% W", "family": "dipole layers between amorphous silica and largely crystalline hafnia", "design": {"dopant": "W", "codopant": "Nd", "share": 50}, "added_cations_1e14_per_cm2": {"Nd": 3.63, "W": 3.63}, "method": "Learned potentials made this structure. NEP89 quenched the two films, and PET-MAD relaxed them, and then, with every mass set to 25 u, melted the middle of the stack at 5000 K, held it at 3200 K for 4.5 ps, cooled it to 1400 K in 9 ps and then to 100 K, and relaxed it. r²SCAN in our DFT code at 500 eV (PAW, Γ point, dipole correction) then relaxed it for up to 12 steps, towards 0.12 eV/Å. Atoms tagged 0 stayed where the potentials put them, and those tagged 2 moved as one body. The undoped stacks' and crystalline oxides' values were calculated beforehand in our DFT code, with the same PAW files. A threshold shift is the vacuum step of a blank, which is the same stack with a layer of HfO₂, less this stack's. The learned potential is poor for open 4f shells, so it melted La in place of Nd, and only the DFT relaxation tells the two apart. There Nd is trivalent, with its 4f electrons held in the core, so their levels are left out of the gap.", "check_against_measurements": "This method missed its check: for six elements, differences between mean shifts were 0.32 V off, where 0.25 was allowed and predicting no change gives 0.44. That supports a large change's direction, and not its size. The other quantities are unchecked. No measured shift was compared for Nd. No measured shift was compared for W.", "limits": "There is no silicon channel, gate metal or fixed charge, and the layer was put at the interface by hand. The potentials have no explicit long-range electrostatics. PET-MAD's energies favour large dipoles more than r²SCAN's do, so it probably exaggerates differences between layers. The slab's free faces can set its gap. The melt's height is fixed by an assumed volume for each oxide, which the added thickness mostly repeats.", "note": "This is one small glass. Its step scatters from glass to glass by 0.6 to 1.2 V, depending on the layer, so only the mean of many is a prediction. A state's shares are as our DFT code divides it among the atoms, and another division would give other shares.", "caution": "Some of these results are doubtful; see the notes after them.", "zero_of_the_shifts": "The blank only adds HfO₂ to HfO₂, which should shift nothing, yet its vacuum step lies 0.26 ± 0.05 V from that of the stack with no layer, for an unknown cause. So the zero of these shifts is unsure by about that much, and those from the blank were mostly more negative than the measured ones.", "threshold_shift_of_all_cells_V": {"mean": -0.322, "standard_error": 0.081, "cells": 128, "mean_from_the_stack_with_no_layer": -0.058}, "r2SCAN": {"vacuum_step_hafnia_less_silica_eV": 0.591, "slab_gap_eV": 2.126, "highest_filled_state_shares": {"O": 0.95, "Si": 0.0, "Hf": 0.05, "W": 0.0, "Nd": 0.0}, "lowest_empty_state_shares": {"O": 0.4, "Si": 0.0, "Hf": 0.02, "W": 0.54, "Nd": 0.03}, "threshold_shift_V": -2.214, "largest_force_left_eV_per_angstrom": 0.094, "dopants": {"Nd": {"effective_coordination_number": 6.74, "oxygen_bond_angstrom": 2.466, "share_of_its_oxygens_on_Si": 0.5, "share_of_its_oxygens_on_Hf": 0.28}, "W": {"effective_coordination_number": 4.21, "oxygen_bond_angstrom": 1.809, "share_of_its_oxygens_on_Si": 0.0, "share_of_its_oxygens_on_Hf": 0.65}}, "Si_O_Si_bridges": 44, "oxygens_on_one_Si": 8, "O_O_bonds": 0}, "structure_from_the_learned_potentials": {"cell_angstrom": [10.5, 10.5, 30.0], "elements": "O Si O Si O O O Si Si Si Si O O O O O O O Si O O O O O O O O Si Si O O O Si Si Si Si O O O O O Si O Si Si O O Si O O O Si Si Si O O Si O O O O O O O O O O Si Si O O Si O O O O Hf O Hf O Hf O O O O O O O Hf O O O O Hf O Hf Hf Hf Hf Hf O O O O O O O O Hf Hf O O O O O O O O Hf Hf O O Hf O Hf O O Hf O Hf O Hf O O Hf O Hf O Hf Hf O Hf O O O O O O O W W O O O Nd O O O W O Nd O Nd O Nd O O O W O", "tags": "11100011011101111000110011011101001011001111000111100000000100000100000112211211111112122112122122112222121111211122211212222222211211212212112211111111111111111111111111", "positions_angstrom": [[6.127, 5.304, 13.854], [4.026, 2.918, 11.758], [6.279, 2.847, 9.272], [8.991, 2.382, 6.306], [5.299, 9.043, 7.206], [9.316, 6.219, 5.22], [1.468, 1.855, 15.078], [8.497, 0.851, 11.711], [4.609, 7.704, 7.788], [2.095, 5.076, 11.154], [5.267, 6.641, 13.443], [2.005, 0.103, 10.533], [9.418, 9.768, 7.568], [9.284, 9.941, 11.809], [7.048, 5.348, 9.682], [2.72, 6.535, 10.931], [4.483, 5.07, 9.339], [3.86, 3.095, 8.094], [1.38, 1.75, 6.665], [6.755, 5.609, 5.213], [2.861, 4.018, 12.124], [4.579, 7.74, 9.39], [10.026, 8.776, 5.219], [5.055, 3.831, 5.954], [4.608, 2.133, 13.004], [8.339, 1.332, 10.135], [8.08, 2.36, 7.66], [4.091, 7.424, 10.888], [9.632, 5.734, 11.481], [9.442, 7.306, 11.911], [10.437, 7.407, 7.418], [3.766, 8.884, 11.55], [5.292, 5.45, 5.886], [2.692, 6.386, 6.237], [2.765, 1.036, 9.421], [8.342, 5.941, 8.846], [3.714, 6.769, 13.944], [9.558, 5.596, 9.861], [0.071, 2.704, 6.579], [8.96, 0.892, 5.602], [1.96, 4.356, 9.708], [2.374, 9.687, 11.84], [0.635, 5.175, 11.83], [10.158, 8.678, 11.388], [9.948, 10.167, 6.07], [8.339, 5.241, 7.405], [8.464, 3.611, 5.387], [7.356, 1.673, 8.905], [5.037, 6.296, 21.029], [1.116, 8.7, 12.049], [5.204, 6.696, 11.772], [4.161, 2.634, 6.572], [5.199, 0.071, 7.72], [8.218, 5.172, 5.786], [0.951, 0.298, 6.067], [2.693, 2.35, 5.9], [10.4, 7.28, 5.787], [2.547, 5.174, 7.33], [3.906, 0.121, 8.699], [10.365, 8.641, 9.79], [8.208, 7.57, 8.687], [5.4, 6.366, 7.253], [3.919, 6.022, 5.203], [6.625, 0.3, 8.428], [1.715, 1.569, 8.229], [3.487, 2.108, 10.453], [4.995, 1.237, 6.594], [9.597, 8.398, 8.418], [3.162, 4.442, 8.658], [3.12, 7.67, 7.131], [1.366, 6.71, 5.386], [5.839, 4.306, 9.811], [2.808, 5.11, 19.531], [1.814, 9.762, 24.793], [1.814, 6.264, 24.797], [7.558, 2.254, 17.643], [4.265, 4.396, 20.667], [1.812, 2.762, 24.793], [1.512, 2.64, 19.25], [0.208, 4.351, 18.972], [9.419, 1.098, 20.677], [0.297, 6.126, 20.955], [8.653, 4.932, 12.445], [7.747, 0.41, 19.976], [2.383, 7.845, 19.577], [4.219, 4.514, 22.783], [5.308, 9.784, 21.192], [9.468, 4.52, 22.782], [2.964, 8.013, 24.368], [2.492, 0.798, 19.176], [5.033, 1.138, 18.984], [9.472, 8.012, 22.784], [2.954, 2.778, 20.694], [2.961, 1.012, 24.366], [6.739, 1.015, 22.98], [9.561, 4.487, 20.639], [0.378, 9.762, 23.263], [5.629, 6.264, 23.268], [1.344, 9.745, 19.635], [1.262, 6.216, 19.159], [9.465, 1.019, 22.781], [1.494, 4.514, 22.979], [9.505, 9.766, 24.731], [9.503, 2.767, 24.733], [9.03, 7.911, 16.108], [9.506, 6.264, 24.739], [4.781, 8.764, 18.868], [8.146, 5.771, 19.59], [6.682, 1.948, 19.539], [4.129, 8.21, 20.735], [6.743, 4.515, 22.977], [0.235, 2.815, 21.127], [5.316, 3.418, 16.111], [6.794, 1.495, 15.03], [4.215, 1.014, 22.783], [7.066, 6.264, 24.796], [4.256, 9.765, 24.741], [1.348, 8.316, 15.085], [2.122, 6.318, 15.187], [8.21, 1.014, 24.365], [0.168, 5.729, 14.566], [4.256, 6.262, 24.736], [8.215, 8.013, 24.367], [1.498, 8.013, 22.977], [2.961, 4.512, 24.367], [7.062, 2.766, 24.794], [6.746, 8.012, 22.979], [5.625, 2.765, 23.267], [7.064, 9.763, 24.794], [3.961, 0.912, 20.635], [0.083, 8.468, 18.477], [5.626, 9.763, 23.268], [5.487, 2.684, 21.122], [2.474, 3.023, 17.555], [0.376, 2.764, 23.264], [7.545, 4.9, 16.882], [8.213, 4.514, 24.367], [1.49, 1.013, 22.976], [3.244, 2.772, 15.852], [0.378, 6.265, 23.267], [2.786, 9.747, 21.088], [2.042, 10.442, 15.241], [4.22, 8.02, 22.786], [4.252, 2.764, 24.735], [5.345, 9.139, 16.029], [6.114, 7.003, 17.818], [6.996, 0.708, 12.313], [8.263, 2.965, 20.416], [6.27, 7.869, 13.855], [6.84, 5.54, 18.398], [7.033, 2.9, 16.092], [5.687, 4.296, 19.03], [3.821, 0.838, 15.483], [1.052, 6.649, 17.04], [8.211, 6.323, 14.539], [0.079, 9.934, 21.12], [5.351, 3.862, 11.318], [0.264, 10.157, 16.359], [0.143, 8.37, 16.647], [2.67, 10.356, 13.274], [5.357, 10.268, 13.839], [9.216, 2.06, 12.512], [7.011, 3.145, 12.909], [2.452, 4.355, 14.936], [0.276, 3.543, 13.934], [2.76, 9.387, 17.013], [0.094, 1.124, 19.074], [3.637, 6.794, 16.664], [4.273, 8.402, 17.197], [8.319, 3.636, 14.951]]}, "structure_after_r2SCAN": {"cell_angstrom": [10.5, 10.5, 30.0], "elements": "O Si O Si O O O Si Si Si Si O O O O O O O Si O O O O O O O O Si Si O O O Si Si Si Si O O O O O Si O Si Si O O Si O O O Si Si Si O O Si O O O O O O O O O O Si Si O O Si O O O O Hf O Hf O Hf O O O O O O O Hf O O O O Hf O Hf Hf Hf Hf Hf O O O O O O O O Hf Hf O O O O O O O O Hf Hf O O Hf O Hf O O Hf O Hf O Hf O O Hf O Hf O Hf Hf O Hf O O O O O O O W W O O O Nd O O O W O Nd O Nd O Nd O O O W O", "tags": "11100011011101111000110011011101001011001111000111100000000100000100000112211211111112122112122122112222121111211122211212222222211211212212112211111111111111111111111111", "positions_angstrom": [[6.026, 5.392, 13.901], [4.065, 2.983, 11.733], [6.241, 2.872, 9.186], [8.991, 2.382, 6.306], [5.299, 9.043, 7.206], [9.316, 6.219, 5.22], [1.306, 2.139, 15.002], [8.456, 0.967, 11.782], [4.609, 7.704, 7.788], [2.075, 5.109, 11.145], [5.178, 6.755, 13.499], [1.99, 0.192, 10.549], [9.418, 9.768, 7.568], [9.246, 10.045, 11.809], [7.043, 5.362, 9.657], [2.656, 6.585, 10.886], [4.474, 5.067, 9.35], [3.86, 3.095, 8.094], [1.38, 1.75, 6.665], [6.755, 5.609, 5.213], [2.929, 4.106, 12.082], [4.572, 7.728, 9.387], [10.026, 8.776, 5.219], [5.055, 3.831, 5.954], [4.627, 2.211, 12.982], [8.263, 1.402, 10.185], [8.08, 2.36, 7.66], [4.042, 7.461, 10.892], [9.62, 5.806, 11.504], [9.439, 7.388, 11.88], [10.437, 7.407, 7.418], [3.701, 8.931, 11.492], [5.292, 5.45, 5.886], [2.692, 6.386, 6.237], [2.782, 1.068, 9.426], [8.342, 5.941, 8.846], [3.624, 6.911, 13.989], [9.55, 5.62, 9.878], [0.071, 2.704, 6.579], [8.96, 0.892, 5.602], [1.944, 4.371, 9.698], [2.368, 9.773, 11.856], [0.617, 5.195, 11.855], [10.13, 8.782, 11.391], [9.948, 10.167, 6.07], [8.339, 5.241, 7.405], [8.464, 3.611, 5.387], [7.332, 1.692, 8.91], [4.774, 6.872, 21.12], [1.074, 8.836, 12.082], [5.12, 6.742, 11.818], [4.161, 2.634, 6.572], [5.199, 0.071, 7.72], [8.218, 5.172, 5.786], [0.951, 0.298, 6.067], [2.693, 2.35, 5.9], [10.4, 7.28, 5.787], [2.547, 5.174, 7.33], [3.906, 0.121, 8.699], [10.348, 8.7, 9.787], [8.208, 7.57, 8.687], [5.4, 6.366, 7.253], [3.919, 6.022, 5.203], [6.625, 0.3, 8.428], [1.715, 1.569, 8.229], [3.528, 2.154, 10.433], [4.995, 1.237, 6.594], [9.597, 8.398, 8.418], [3.162, 4.442, 8.658], [3.12, 7.67, 7.131], [1.366, 6.71, 5.386], [5.846, 4.315, 9.792], [2.617, 5.681, 19.548], [1.537, 10.354, 24.877], [1.538, 6.856, 24.881], [7.263, 2.768, 17.664], [4.026, 4.975, 20.747], [1.536, 3.353, 24.877], [1.242, 3.16, 19.312], [-0.007, 4.894, 19.048], [9.155, 1.672, 20.762], [0.066, 6.686, 21.008], [8.624, 5.039, 12.476], [7.46, 1.0, 20.096], [2.134, 8.387, 19.668], [3.942, 5.106, 22.868], [5.033, 10.367, 21.254], [9.192, 5.112, 22.866], [2.688, 8.604, 24.453], [2.217, 1.317, 19.258], [4.761, 1.733, 19.07], [9.196, 8.604, 22.868], [2.699, 3.359, 20.728], [2.685, 1.604, 24.45], [6.463, 1.606, 23.064], [9.339, 5.049, 20.714], [0.102, 10.354, 23.348], [5.353, 6.856, 23.352], [1.075, 10.265, 19.722], [1.046, 6.747, 19.218], [9.189, 1.61, 22.865], [1.217, 5.106, 23.063], [9.228, 10.358, 24.816], [9.226, 3.358, 24.817], [8.89, 8.182, 16.056], [9.23, 6.856, 24.823], [4.517, 9.255, 18.912], [7.997, 6.32, 19.515], [6.419, 2.532, 19.617], [3.882, 8.782, 20.819], [6.467, 5.107, 23.062], [-0.027, 3.378, 21.202], [5.015, 3.842, 16.219], [6.556, 2.004, 15.049], [3.938, 1.605, 22.867], [6.789, 6.855, 24.88], [3.979, 10.357, 24.825], [1.238, 8.615, 15.071], [1.968, 6.625, 15.215], [7.934, 1.606, 24.449], [0.013, 6.052, 14.566], [3.979, 6.853, 24.821], [7.938, 8.605, 24.452], [1.222, 8.605, 23.061], [2.685, 5.103, 24.451], [6.786, 3.358, 24.878], [6.469, 8.604, 23.063], [5.349, 3.357, 23.351], [6.788, 10.354, 24.878], [3.687, 1.478, 20.716], [-0.106, 8.948, 18.432], [5.35, 10.354, 23.352], [5.234, 3.272, 21.198], [2.137, 3.446, 17.547], [0.1, 3.356, 23.348], [7.247, 5.404, 16.804], [7.936, 5.106, 24.451], [1.214, 1.605, 23.061], [2.998, 3.107, 15.908], [0.102, 6.857, 23.352], [2.512, 10.301, 21.165], [1.916, 10.738, 15.177], [3.944, 8.611, 22.87], [3.976, 3.355, 24.82], [5.15, 9.502, 16.044], [5.907, 7.543, 17.889], [6.987, 0.846, 12.445], [8.013, 3.569, 20.427], [6.187, 7.974, 13.905], [6.645, 6.068, 18.394], [6.756, 3.435, 16.126], [5.496, 4.875, 19.101], [3.652, 1.195, 15.486], [0.885, 7.038, 17.058], [8.092, 6.514, 14.565], [-0.2, 10.5, 21.185], [5.436, 3.87, 11.307], [0.072, 10.487, 16.192], [-0.028, 8.726, 16.617], [2.723, 10.479, 13.262], [5.28, 10.625, 13.994], [9.171, 2.206, 12.548], [7.017, 3.274, 12.989], [2.221, 4.644, 14.919], [0.062, 3.837, 14.03], [2.563, 9.791, 16.998], [-0.194, 1.677, 19.138], [3.451, 7.196, 16.716], [4.069, 8.81, 17.247], [8.192, 4.01, 14.981]]}, "notes_on_the_results": {"known_limit": "Where our DFT code holds a lanthanide's 4f shell in the core, it uses pslibrary's PAW files with an added f projector. That projector was set by agreement with VASP, so a repeat in VASP isn't wholly independent. "}, "run_times": ["melt and quench of 2 cells with the learned potential PET-MAD, 64 runs (170 atoms): 2,180 to 5,684 s each on 4 vCPUs (AMD EPYC, Intel Xeon).", "r²SCAN relaxation in our DFT code, 128 runs (170 atoms): 143 to 1,262 s each on 16 vCPUs (AMD EPYC, Intel Xeon).", "HSE06 single point in our DFT code, 4 runs (170 atoms): 430 to 771 s each on 16 vCPUs (AMD EPYC, Intel Xeon)."]}